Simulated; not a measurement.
{"formula": "Zr3B4", "space_group": "Immm", "property": "Bader charges", "method": {"name": "r²SCAN, with Bader's analysis of the density", "program": "our DFT code", "known_error": "In our tests on over 100 crystals, our DFT code's and VASP's mean charges of an element differed by 0.01 e in the median, and by about 0.3 e at most, in perchlorates, where our DFT code's match a calculation with all the electrons."}, "notes": ["Sites are numbered by element in the order of the structure's list, and are given only where an element's atoms differ by 0.05 e or more.", "A Bader charge is not an oxidation state: in a salt it's usually smaller, and in an alloy it also counts how the atoms share the space.", "Our own script averages the atoms' charges, and gives any maximum of the density on a bond between two like atoms of a non-metal or metalloid to those atoms.", "Electrons between the atoms, as in an electride, count as an atom's unless the density has a maximum there."], "caution": "The crystal's structure or ground state is in some doubt; see the notes after the results.", "structure": {"cell": {"a": 3.211, "b": 3.551, "c": 14.894}, "sites": [["Zr", "2a", 0, 0, 0], ["Zr", "4j", 0.5, 0, 0.1826], ["B", "4i", 0, 0, 0.4377], ["B", "4j", 0.5, 0, 0.3747]], "relaxed_in": "r²SCAN", "starting_structure": "a calculated one from the Alexandria database"}, "values": {"mean_charges_e": {"Zr": 1.41, "B": -1.06}, "charges_of_unlike_sites_e": {"Zr1": 1.67, "Zr2": 1.28, "B1": -0.88, "B2": -1.24}, "mean_basin_volumes_Å3": {"Zr": 13.7, "B": 11.0}}, "ground_state": {"method": "r²SCAN", "program": "our DFT code", "energy_above_hull_meV_per_atom": 38, "magnetic_order": "ferromagnetic", "kind_of_order_is_decided_in_this_method": false}, "notes_on_the_results": {"notes": ["The remaining notes are on the crystal's structure and ground state.", "The magnetic order is undecided, since the lowest states are too close to rank with confidence. DFT often gives a metal weak moments that the real one lacks, so this one's may not be real."]}, "run_times": {"this_property": ["Our DFT code, r²SCAN single point with Bader charges (7 atoms, 1,125 k-points, spin-polarised): 16 s on 16 vCPUs (AMD EPYC)."]}}